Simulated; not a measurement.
{"property": "formation energy and charge levels of a defect in a 2D semiconductor or insulator", "host": "monolayer MoS₂ (2H)", "formula": "MoS2", "defect": "Sn on a site of Mo beside an adatom of H", "symbol": "Sn_Mo–H_ad", "series": ["Atoms on a site of Mo, beside an adatom of H, in monolayer MoS₂, with what is put in changing", "Monolayers with Sn on the site of a cation beside H as an adatom, with the host changing"], "method": "Plane-wave PAW DFT in our DFT code, on a free-standing monolayer that repeats only in its plane, with no symmetry and no vibrations. r²SCAN+rVV10 made 108 rough relaxations in a cell of 48 sites at one k-point, from different sites, remade bonds, random moves and net spins, and from the lowest neutral shapes among 120 relaxations in the learned potential PET-MAD and in another. r²SCAN+rVV10 relaxed the lowest few at each charge in the main cell of 108 sites at Γ, and HSE06, which has no dispersion here, relaxed the lowest few of those, and each charge's shape at the next. r²SCAN+rVV10 also tried HSE06's lowest. rev-vdW-DF2 relaxed only r²SCAN+rVV10's lowest, or failing that HSE06's. Each of these three functionals has its own lattice, which is held. Forces were brought under 0.025 eV/Å. The charges from −2 to +2 were tried. The screened hybrid is a single point on HSE06's structure. It is r²SCAN with a share of exact exchange that follows the sheet's calculated screening, from 6% at short range to 100% at long range. Spin–orbit coupling is only in the values that name it, which are single points with any moment along the normal. Each listed charge's lowest state in the main cell was tested by our DFT code's search for lower electronic states. A charged cell is corrected to a lone defect by our own form of the dielectric-slab correction (after Komsa and others, Phys. Rev. X 4, 031044), with r²SCAN+rVV10's static polarisabilities and the far atoms' potentials.", "lab_check_and_known_error": "This kind missed its lab check for levels, sites and ionisation energies, and passed it for the type of doping. The levels were measured by tunnelling in Mo and W dichalcogenides on substrates, while these sheets are free, and are themselves uncertain by 0.1 to 0.35 eV. With spin–orbit shifts added, HSE06's one-electron levels missed 21 measured depths by 0.30 eV on average (14% of the gap, against a mark of 10%), mostly by being shallower, and ordered 87% of clearly different pairs rightly. Its charge transition levels missed 12 by 0.29 eV (15%), the screened hybrid's by 0.27 (14%), and both ordered only 55% rightly. HSE06 had the measured type of doping in 24 of 26 cases, and the site, shape or spin in 10 of 14, some of them measured on thicker crystals, and two hosts' ionisation energies missed by 3% on average. Before doubtful measurements were set aside those were 25 of 29, 10 of 15 and, for three hosts, 6%. No formation energy was checked against a measurement. In r²SCAN+rVV10, and mostly in Mo and W dichalcogenides, a cell about twice as large moved formation energies and levels by 0.02 eV on average (under 1% of the mean energy or gap), though a shallow carrier's can move by 0.2. In that functional VASP repeated 49 formation energies to 0.02 eV on average (0.7% of their mean size), and 99 levels to under 0.01 eV (0.3% of the gap). In 59 cases from across this kind, a search with three times the starts found an HSE06 state that was over 0.1 eV lower (4% of a typical gap) at 10 of 195 charges, by up to 0.85 eV, though at none in a Mo or W dichalcogenide.", "definitions": "A defect counts as named while its guests stay near their sites and no other atom leaves its own by most of a bond. Other defects of the same atoms, such as swaps, weren't searched in full. Charge transition levels are thermodynamic, between the lowest shapes and spins found at each charge, and include the weakly screened energy of charging a sheet in vacuum. Of the band gaps, only the screened hybrid's and G₀W₀'s have that energy too, so a level just beyond another method's edge (a negative depth) can be inside a free sheet's gap. The screened hybrid's depths can be a few tenths of an eV too large, as its gap is mostly wider than G₀W₀'s and lacks spin–orbit coupling. A substrate or a dielectric would narrow the gap, and make donors and acceptors shallower. A carrier spreads over the cell if its mean weight on the outer half of the atoms is over 60% of that on all. A charge that is only such a carrier isn't counted, and a method that doesn't hold a charge has no value for its levels. A defect that is positive at mid-gap acts as a donor, and one that is negative as an acceptor, while a neutral one may still be a deep trap. There two charges are given where a level lies within 0.1 eV, and a neutral defect's spread carrier counts as given up. The screening length is 2π times the in-plane polarisability. One-electron levels are Kohn–Sham eigenvalues above that method's valence band, aligned by the far atoms with no charge correction. They're among the ten bands on either side of the last filled one, less those that spread over the cell. Without spin or spin–orbit coupling each holds two electrons. HSE06's solid reservoirs have r²SCAN+rVV10's cells, which are scaled to its own minimum unless they hold layers, chains or molecules. In a limit that is rich in one of the host's elements, the monolayer sets the other's, and no further compound is considered. A method in which the monolayer is unstable against its elements has no such limits. Heights count from the bent sheet, and nearest atoms are in Å from the defect's middle, with z along the normal. Moments are Hirshfeld's. A small v is a vacancy.", "notes": ["Sn_Mo–H_ad(+1) is counted, in r²SCAN+rVV10 and the runs that start from it, with a net spin of 0 μB.", "Sn_Mo–H_ad(+1) has another spin within 0.05 eV in HSE06, so its spin is undecided.", "In HSE06 the level to the charge +2 lies well inside the valence band, and isn't listed.", "In r²SCAN+rVV10 the level to the charge -2 lies well inside the conduction band, and isn't listed."], "host_values": {"lattice_constants_Å": {"HSE06": [3.15], "r²SCAN+rVV10": [3.172], "rev-vdW-DF2": [3.17]}, "bonds_in_HSE06_Å": {"Mo–S": [2.39]}, "band_gap_eV": {"HSE06": 2.22, "screened hybrid": 2.75, "r²SCAN+rVV10": 1.77, "rev-vdW-DF2": 1.73, "r²SCAN+rVV10 with spin–orbit coupling": 1.73, "G₀W₀ from r²SCAN, on HSE06's structure": 2.49}, "valence_band_from_the_vacuum_eV": {"HSE06": -6.38, "screened hybrid": -6.66, "r²SCAN+rVV10": -6.16, "rev-vdW-DF2": -6.16, "r²SCAN+rVV10 with spin–orbit coupling": -6.12}, "static_screening_length_in_r²SCAN+rVV10_Å": 42.2, "formation_energy_eV_per_formula_unit": {"HSE06": -2.92, "r²SCAN+rVV10": -2.78, "rev-vdW-DF2": -2.68}}, "formation_energy_when_neutral_eV": {"from α-Sn, H₂ gas and bcc Mo": {"HSE06": 5.63, "r²SCAN+rVV10": 5.26, "rev-vdW-DF2": 5.36}, "on the two limits": "They are lower bounds, since a guest's own compounds with the host's elements may form first, which can raise them by several eV.", "Mo-rich, with Sn from α-Sn and H from H₂ gas": {"HSE06": 5.63, "r²SCAN+rVV10": 5.26, "rev-vdW-DF2": 5.36}, "S-rich, with Sn from α-Sn and H from H₂ gas": {"HSE06": 2.71, "r²SCAN+rVV10": 2.49, "rev-vdW-DF2": 2.69}}, "energy_to_part_it_into_its_two_neutral_defects_eV": {"HSE06": 1.66, "r²SCAN+rVV10": 1.58, "rev-vdW-DF2": 1.63}, "charge_with_the_Fermi_level_at_mid_gap": {"HSE06": "0 or -1", "screened hybrid": "0", "r²SCAN+rVV10": "0 or -1", "rev-vdW-DF2": "0 or -1"}, "charges_stable_within_the_gap": {"HSE06": [1, 0, -1], "screened hybrid": [1, 0, -1]}, "charge_transition_levels": [{"transition": "(+1/0)", "caution": "Some of these results are doubtful; see the notes after them.", "from_the_vacuum_eV": {"HSE06": -5.96, "screened hybrid": -5.95, "r²SCAN+rVV10": -5.97, "rev-vdW-DF2": -6.07, "r²SCAN+rVV10 with spin–orbit coupling": -5.96}, "above_the_valence_band_eV": {"HSE06": 0.41, "screened hybrid": 0.71, "r²SCAN+rVV10": 0.19, "rev-vdW-DF2": 0.09, "r²SCAN+rVV10 with spin–orbit coupling": 0.16}, "below_the_conduction_band_eV": {"HSE06": 1.81, "screened hybrid": 2.05, "r²SCAN+rVV10": 1.58, "rev-vdW-DF2": 1.64, "r²SCAN+rVV10 with spin–orbit coupling": 1.57}, "notes_on_the_results": {"caution": ["At the charge +1, r²SCAN+rVV10 has another shape or spin than HSE06, and rev-vdW-DF2 starts from that."]}}, {"transition": "(0/-1)", "from_the_vacuum_eV": {"HSE06": -5.17, "screened hybrid": -5.16, "r²SCAN+rVV10": -5.18, "rev-vdW-DF2": -5.23, "r²SCAN+rVV10 with spin–orbit coupling": -5.17}, "above_the_valence_band_eV": {"HSE06": 1.21, "screened hybrid": 1.5, "r²SCAN+rVV10": 0.98, "rev-vdW-DF2": 0.93, "r²SCAN+rVV10 with spin–orbit coupling": 0.95}, "below_the_conduction_band_eV": {"HSE06": 1.01, "screened hybrid": 1.25, "r²SCAN+rVV10": 0.79, "rev-vdW-DF2": 0.8, "r²SCAN+rVV10 with spin–orbit coupling": 0.78}}], "agreement_of_the_methods": "HSE06, r²SCAN+rVV10 and rev-vdW-DF2 agree on the sign of the formation energy from the elements, and span 0.37 eV, or 7% of the largest. HSE06, screened hybrid, r²SCAN+rVV10 and rev-vdW-DF2 agree on its charge at mid-gap, though a level lies close to there. From the vacuum, the 4 functionals' (+1/0) levels span 0.12 eV, or 5% of HSE06's gap. From the vacuum, the 4 functionals' (0/-1) levels span 0.07 eV, or 3% of HSE06's gap.", "states": [{"charge": 1, "method": "HSE06", "net_spin_μB": 2, "structure": "One Sn lies 0.35 Å along the normal and 0.39 Å sideways from a site of Mo, with 5 S at 2.43 (×2), 2.48 and 2.50 (×2) Å and 4 Mo at 2.94 (×2) and 3.32 (×2) Å. From it, that site's other neighbours are 1 S at 3.14 Å. One H lies 1.18 Å beyond the sheet's outer plane of atoms, leaning from its nearest atom, with 1 S at 1.35 Å. The Sn and the H are 4.47 Å apart.", "largest_moments_μB": ["Mo 0.49", "Mo 0.49", "Mo 0.30", "Mo 0.30", "Sn 0.06", "Mo 0.05", "Mo 0.05"], "Bader_charges_e": ["Sn +1.52", "H +0.05"], "one_electron_levels_in_the_gap_eV": {"HSE06": ["0.10: up, filled, 63% on Mo, 33% on S", "1.88: up, empty, 73% on Mo, 27% on S", "2.08: up, empty, 57% on Mo, 39% on S", "0.13: down, filled, 62% on Mo, 34% on S", "1.04: down, empty, 68% on Mo, 27% on S", "1.12: down, empty, 65% on Mo, 33% on S"], "r²SCAN+rVV10 with spin–orbit coupling": ["0.08 (×2): filled", "0.58 (×2): empty", "1.51 (×2): empty"]}, "charge_correction_eV": 0.8, "nearest_atoms": ["Sn 1.37 0.79 -0.39", "H -1.37 -0.79 2.77", "S -0.67 -0.39 1.69", "S -0.61 -0.36 -1.35", "S 1.00 2.49 1.41", "S 2.65 -0.38 1.41", "S 0.97 2.73 -1.79", "S 2.85 -0.53 -1.79", "S -2.19 -3.13 1.64", "S -3.80 -0.33 1.64", "Mo 4.29 0.61 -0.12", "Mo 2.67 3.41 -0.12", "Mo -2.27 0.58 0.11", "Mo -0.63 -2.25 0.11", "Mo 2.70 -2.24 -0.06", "Mo -0.59 3.46 -0.06", "S 4.25 2.45 -1.65", "S -2.11 2.47 1.55", "S 1.08 -3.07 1.55"], "next_states_found": [{"higher_by_eV": {"HSE06": 0.0}, "net_spin_μB": 0, "structure": "One Sn lies 0.35 Å along the normal and 0.39 Å sideways from a site of Mo, with 5 S at 2.43 (×2), 2.48 and 2.51 (×2) Å and 4 Mo at 2.94 (×2) and 3.33 (×2) Å. From it, that site's other neighbours are 1 S at 3.15 Å. One H lies 1.18 Å beyond the sheet's outer plane of atoms, leaning from its nearest atom, with 1 S at 1.35 Å. The Sn and the H are 4.48 Å apart. Its moments are opposed (a broken-symmetry state), so this isn't a true gap between multiplets."}, {"higher_by_eV": {"HSE06": 0.14}, "net_spin_μB": 2, "structure": "One Sn lies 0.42 Å along the normal and 0.39 Å sideways from a site of Mo, with 5 S at 2.41 (×2), 2.46 and 2.53 (×2) Å and 4 Mo at 2.94 (×2) and 3.33 (×2) Å. From it, that site's other neighbours are 1 S at 3.49 Å. One H lies 1.80 Å along the normal and 0.84 Å sideways from a site of Mo, with 1 S at 1.35 Å. The sheet bends by 0.1 Å across the cell. The Sn and the H are 2.59 Å apart."}]}, {"charge": 0, "method": "HSE06", "net_spin_μB": 1, "structure": "One Sn lies 0.32 Å along the normal and 0.37 Å sideways from a site of Mo, with 5 S at 2.42, 2.44, 2.46 (×2) and 2.52 Å and 4 Mo at 2.96 (×2) and 3.32 (×2) Å. From it, that site's other neighbours are 1 S at 3.08 Å. One H lies 1.15 Å beyond the sheet's outer plane of atoms, leaning from its nearest atom, with 1 S at 1.35 Å. The Sn and the H are 4.41 Å apart.", "largest_moments_μB": ["Mo 0.50", "Mo 0.31", "Mo 0.05"], "Bader_charges_e": ["Sn +1.55", "H +0.03"], "one_electron_levels_in_the_gap_eV": {"HSE06": ["0.06: up, filled, 68% on Mo, 30% on S", "0.22: up, filled, 61% on Mo, 35% on S", "0.45: up, filled, 67% on Mo, 30% on S", "1.99: up, empty, 68% on Mo, 31% on S", "0.24: down, filled, 60% on Mo, 36% on S", "0.46: down, filled, 67% on Mo, 30% on S", "1.17: down, empty, 66% on Mo, 31% on S"], "r²SCAN+rVV10 with spin–orbit coupling": ["0.04: filled", "0.17 (×2): filled", "0.44 (×2): filled", "0.66: empty", "1.55: empty"]}, "nearest_atoms": ["Sn 1.35 0.79 -0.37", "H -1.35 -0.79 2.74", "S -0.64 -0.40 1.66", "S -0.59 -0.35 -1.36", "S 2.62 -0.36 1.41", "S 1.01 2.53 1.42", "S 2.82 -0.50 -1.78", "S 0.99 2.75 -1.77", "S -2.17 -3.12 1.62", "S -3.78 -0.33 1.63", "Mo 4.29 0.61 -0.11", "Mo 2.67 3.44 -0.11", "Mo -2.25 0.57 0.09", "Mo -0.58 -2.26 0.09", "Mo 2.65 -2.25 -0.06", "Mo -0.58 3.48 -0.06", "S -2.09 2.47 1.55", "S 1.09 -3.09 1.55", "S 4.24 2.45 -1.64"], "next_states_found": [{"higher_by_eV": {"HSE06": 0.15}, "net_spin_μB": 1, "structure": "One Sn lies 0.40 Å along the normal and 0.36 Å sideways from a site of Mo, with 5 S at 2.40, 2.44 (×2), 2.49 and 2.54 Å and 4 Mo at 2.96 (×2) and 3.33 (×2) Å. From it, that site's other neighbours are 1 S at 3.40 Å. One H lies 1.80 Å along the normal and 0.81 Å sideways from a site of Mo, with 1 S at 1.36 Å. The Sn and the H are 2.53 Å apart."}]}, {"charge": -1, "method": "HSE06", "net_spin_μB": 0, "structure": "One Sn lies 0.29 Å along the normal and 0.35 Å sideways from a site of Mo, with 5 S at 2.43 (×2), 2.45 and 2.48 (×2) Å and 4 Mo at 2.98 (×2) and 3.32 (×2) Å. From it, that site's other neighbours are 1 S at 3.03 Å. One H lies 1.13 Å beyond the sheet's outer plane of atoms, leaning from its nearest atom, with 1 S at 1.35 Å. The Sn and the H are 4.35 Å apart.", "Bader_charges_e": ["Sn +1.59", "H +0.01"], "one_electron_levels_in_the_gap_eV": {"HSE06": ["0.37: filled, 58% on Mo, 38% on S", "0.54 (×2): filled, 66% on Mo, 30% on S"], "r²SCAN+rVV10 with spin–orbit coupling": ["0.31 (×2): filled", "0.52 (×4): filled"]}, "charge_correction_eV": 0.71, "nearest_atoms": ["Sn 1.35 0.78 -0.33", "H -1.35 -0.78 2.70", "S -0.63 -0.36 1.65", "S -0.57 -0.33 -1.37", "S 1.02 2.50 1.42", "S 2.67 -0.37 1.43", "S 0.99 2.71 -1.76", "S 2.85 -0.50 -1.76", "S -3.76 -0.31 1.61", "S -2.15 -3.10 1.61", "Mo 4.31 0.60 -0.10", "Mo 2.67 3.44 -0.10", "Mo -2.23 0.62 0.08", "Mo -0.58 -2.24 0.08", "Mo -0.61 3.45 -0.06", "Mo 2.68 -2.25 -0.06", "S -2.11 2.48 1.55", "S 1.09 -3.07 1.55", "S 4.24 2.45 -1.63"], "next_states_found": [{"higher_by_eV": {"HSE06": 0.16}, "net_spin_μB": 0, "structure": "One Sn lies 0.36 Å along the normal and 0.34 Å sideways from a site of Mo, with 5 S at 2.42 (×3) and 2.50 (×2) Å and 4 Mo at 2.99 (×2) and 3.32 (×2) Å. From it, that site's other neighbours are 1 S at 3.32 Å. One H lies 1.82 Å along the normal and 0.78 Å sideways from a site of Mo, with 1 S at 1.36 Å. The Sn and the H are 2.48 Å apart."}]}], "lowest_neutral_shapes_of_the_search": [{"method": "r²SCAN+rVV10, roughly, in the small cell", "above_the_lowest_eV": 0.0, "net_spin_μB": 1, "structure": "One Sn lies 0.29 Å along the normal and 0.36 Å sideways from a site of Mo, with 5 S at 2.42, 2.44, 2.47 and 2.50 (×2) Å and 4 Mo at 2.96, 2.98 and 3.32 (×2) Å. From it, that site's other neighbours are 1 S at 3.07 Å. One H lies 1.16 Å beyond the sheet's outer plane of atoms, leaning from its nearest atom, with 1 S at 1.35 Å. The Sn and the H are 4.41 Å apart."}, {"method": "r²SCAN+rVV10, roughly, in the small cell", "above_the_lowest_eV": 0.04, "net_spin_μB": 1, "structure": "One Sn lies 0.38 Å along the normal and 0.37 Å sideways from a site of Mo, with 5 S at 2.42 (×2), 2.44, 2.50 and 2.55 Å and 4 Mo at 2.95, 2.97, 3.32 and 3.34 Å. From it, that site's other neighbours are 1 S at 3.42 Å. One H lies 1.81 Å along the normal and 0.83 Å sideways from a site of Mo, with 1 S at 1.36 Å. The Sn and the H are 2.52 Å apart."}, {"method": "r²SCAN+rVV10, roughly, in the small cell", "above_the_lowest_eV": 0.95, "net_spin_μB": 1, "structure": "One Sn lies on a site of Mo, with 6 S at 2.50 (×2), 2.52 (×2) and 2.54 (×2) Å and 6 Mo at 3.26 (×2) and 3.28 (×4) Å. One H lies 0.27 Å beyond the sheet's outer plane of atoms, with 1 S at 1.47 Å and 1 Mo at 1.87 Å. The Sn and the H are 3.80 Å apart."}], "run_times": ["r²SCAN+rVV10 single point in our DFT code (48 atoms): 16 s on 4 vCPUs (AMD EPYC).", "r²SCAN+rVV10 rough relaxations of the search, up to eight in turn, in our DFT code, 16 runs (49 atoms): 92 to 1,120 s each on 4 vCPUs (AMD EPYC 9755).", "relaxations with a learned potential, and not DFT (49 atoms): 6 s on one shared H100.", "relaxations with the learned potential PET-MAD, and not DFT (49 atoms): 166 s on 16 vCPUs (AMD EPYC).", "r²SCAN+rVV10 single point in our DFT code, 6 runs (108 to 109 atoms): 28 to 163 s each on 16 vCPUs (AMD EPYC, AMD EPYC 9755).", "r²SCAN+rVV10 relaxation in our DFT code, 13 runs (109 atoms): 96 to 353 s each on 16 vCPUs (AMD EPYC 9755, Intel Xeon 6975P-C).", "HSE06 single point in our DFT code (108 atoms): 13 s on one H200.", "HSE06 relaxation in our DFT code, 9 runs (109 atoms): 15 to 27 s each on one H100.", "HSE06 search for a lower electronic state in our DFT code, 4 runs (109 atoms): 39 to 55 s each on one H100.", "r²SCAN+rVV10 search for a lower electronic state in our DFT code, 5 runs (109 atoms): 357 to 1,350 s each on 16 vCPUs (AMD EPYC 9755, Intel Xeon 6975P-C, Intel Xeon Platinum 8488C).", "screened hybrid single point in our DFT code (108 atoms): 24 s on one H200.", "screened hybrid single point with a search for a lower electronic state in our DFT code, 4 runs (109 atoms): 42 to 125 s each on one H100.", "rev-vdW-DF2 single point in our DFT code (108 atoms): 30 s on 16 vCPUs (AMD EPYC).", "rev-vdW-DF2 relaxation with a search for a lower electronic state in our DFT code, 4 runs (109 atoms): 114 to 509 s each on 16 vCPUs (AMD EPYC 9755, Intel Xeon 6975P-C).", "r²SCAN+rVV10 spin–orbit single point in our DFT code (108 atoms): 11 s on one H200.", "r²SCAN+rVV10 spin–orbit single point with a search for a lower electronic state in our DFT code, 4 runs (109 atoms): 17 to 42 s each on one H100."]}